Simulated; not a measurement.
{"formula": "Sr2Ta2O7", "space_group": "Fd-3m", "property": "electric field gradients and quadrupole couplings", "method": {"name": "r²SCAN", "program": "dft", "known_error": "In our tests on 74 crystals, 83 quadrupole couplings of various elements lay typically 10% from the measured ones, and within 25% four times in five, though small ones can be far off."}, "notes": ["The gradients are for atoms at rest. Vzz is the tensor's principal value of largest size. A coupling is the size of eQVzz/h, for the isotope's tabulated quadrupole moment Q (Stone, IAEA, INDC(NDS)-0833, 2021). A site's number counts its element's sites in the structure's order.", "Spin–orbit coupling is left out, which can move the gradients at and beside Ta. In our tests it moved some heavy elements' by next to nothing, and Bi's in Bi₂Se₃ by over half.", "The remaining notes are on the crystal's structure and ground state.", "The gap in r²SCAN is typically 20 to 30% too narrow, by our tests."], "caution": "The crystal's structure or ground state is in some doubt; see the notes after the results.", "values": {"sites": {"Sr": {"Vzz_1e21_V_per_m2": -22.5, "asymmetry": 0.0, "isotope": "87Sr", "quadrupole_coupling_size_MHz": 166, "highest_NQR_line_MHz": 27.6}, "Ta": {"Vzz_1e21_V_per_m2": -3.47, "asymmetry": 0.0, "isotope": "181Ta", "quadrupole_coupling_size_MHz": 266, "highest_NQR_line_MHz": 56.9}, "O1": {"Vzz_1e21_V_per_m2": 0.0}, "O2": {"Vzz_1e21_V_per_m2": 1.71, "asymmetry": 0.13, "Vzz_axis": "along ⟨110⟩", "isotope": "17O", "quadrupole_coupling_size_MHz": 1.06, "highest_NQR_line_MHz": 0.317}}}, "structure": {"origin_choice": 2, "cell": {"a": 10.64}, "sites": [["Sr", "16c", 0, 0, 0], ["Ta", "16d", 0.5, 0.5, 0.5], ["O", "8a", 0.125, 0.125, 0.125], ["O", "48f", 0.4378, 0.125, 0.125]], "relaxed_in": "r²SCAN", "starting_structure": "a guess, made by putting other elements into another crystal's structure, and relaxing or resizing it with learned potentials"}, "ground_state": {"method": "r²SCAN", "program": "dft", "energy_above_hull_meV_per_atom": 56, "magnetic_order": "none"}, "notes_on_the_results": {"notes": ["By Löwdin's projections, O2's p orbital along the axis of Vzz holds 1.62 electrons, and the two across it 1.67 each on average. These counts move charge from anions to cations, so they compare only between sites with like neighbours, and to about 0.03 electron. In our tests an imbalance of under 0.2 electron followed the gradient poorly.", "The remaining notes are on the crystal's structure and ground state.", "The crystal lies 56 meV per atom above another structure of this formula, one from the Materials Project in space group Cmc2_1."]}, "run_times": {"this_property": ["r²SCAN single point with electric field gradients (22 atoms, 5×5×5 k-mesh): 9 s on 4 vCPUs (AMD EPYC).", "r²SCAN single point (22 atoms, 5×5×5 k-mesh): 11 s on 4 vCPUs (AMD EPYC).", "Together these used 80 vCPU-seconds."]}}